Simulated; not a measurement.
{"formula": "Ce2GeCl2", "space_group": "P-3m1", "property": "a calculation that gave no result", "of": {"calculation": "an absorption spectrum", "settings": {"gap": "HSE06", "wavelength": 589, "thickness": 500}}, "method": {"name": "an absorption spectrum, for the crystal as relaxed in r²SCAN+rVV10", "program": "dft"}, "notes": ["The remaining notes are on the crystal's structure and ground state.", "r²SCAN leaves the 4f electron of trivalent Ce at the Fermi level, which can make an insulator a metal. A partly filled 4f shell has several states in r²SCAN, and a calculation can end in one that is up to 0.1 eV per atom above the lowest.", "Beside the open 4f shell of trivalent Ce, Eu or Yb, the gap in r²SCAN+rVV10 usually opens at the 4f levels, and was 4 to 8 times too narrow in our tests on five oxides.", "r²SCAN+rVV10 can choose the wrong magnetic order, or give one to a crystal that really has none."], "caution": "The crystal's structure or ground state is in some doubt; see the notes after the results.", "structure": {"cell": {"a": 4.352, "c": 8.748}, "sites": [["Ce", "2d", "1/3", "2/3", 0.1932], ["Ge", "1a", 0, 0, 0], ["Cl", "2d", "1/3", "2/3", 0.6379]], "relaxed_in": "r²SCAN+rVV10", "starting_structure": "a calculated one, made by putting other elements into a structure from the Materials Project or the Crystallography Open Database and relaxing it with the learned potential PET-OMat"}, "ground_state": {"method": "r²SCAN+rVV10", "program": "dft", "energy_above_hull_meV_per_atom": 0, "magnetic_order": "ferromagnetic", "kind_of_order_is_decided_in_this_method": false}, "notes_on_the_results": {"notes": ["The electrons settled in another state when the spectrum was calculated.", "The remaining notes are on the crystal's structure and ground state.", "The magnetic order is undecided, since the states that were compared may fill their orbitals differently."]}, "run_times": {"this_calculation": ["r²SCAN+rVV10 single point with independent-particle optics (5 atoms, 864 k-points, 51 empty bands, k·p interpolation between the k-points, spin-polarised): 3.6 min on 16 vCPUs (Intel Xeon)."]}}